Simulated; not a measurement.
{"material": "amorphous Si₂₆As₂₂Ge₈Se₄₄", "family": "infrared chalcogenide glasses", "design": {"base": "Se", "second": "Si", "second_percent": 26, "third": "Ge", "third_percent": 8, "fourth": "As", "fourth_percent": 22}, "nominal_atomic_percent": {"As": 22.0, "Ge": 8.0, "Se": 44.0, "Si": 26.0}, "method": "One cell of this glass, which learned potentials quenched from the melt and DFT then relaxed. One cell's values scatter about the glass's. The melts were cooled under a load, which was chosen to bring six trial glasses near their measured densities. So fast a quench leaves more disorder than a real glass has, and the composition may really crystallise or unmix. VASP then calculated the cells in r²SCAN+rVV10 at one k-point, without spin. A cell counts as relaxed if no force is over 0.15 eV/Å. A learned potential proposes how the ions follow a strain or a field, and directions in which it slides are pinned. That can leave one cell's modulus a fifth too high. The moduli are Voigt's averages, an upper bound. Neighbours are counted within 0.4 Å of the sum of their covalent radii but not across four-membered rings, and their means are over the atoms. The mean bond length averages each kind of bond's median. The formation energy is from the elements' crystals and molecules, whose runs had their own cutoff and k-meshes, with no correction. The electrons' responses are plain r²SCAN's. The spectrum is of independent electrons on a finer mesh, with the empty bands raised by HSE06's shift. Tauc's line is fitted where α is 100,000 to 400,000 per cm. The index is at 1550 nm, from that spectrum alone. The index leaves out the defects' absorption, below the Tauc gap or under 0.25 eV in r²SCAN. A nearly gapless cell's index can be a fifth from the others'.", "check_against_measurements": {"summary": "Against measurements on chalcogenide films and glasses, this method's mean error, and its root-mean-square error in a change, were: density 3% low and 4% (32 cases, and 1 with no value); Young's modulus 14% low and 20% (32 cases); index 7% high and 11% (18 cases); dielectric constant κ 4% high and 24% (8 cases, and 2 with no value); Tauc gap 22% low and 29% (27 cases). Over amorphous materials of all sorts, they were 1% high and 2% for 50 bond lengths, and 1% high and 13% for 53 coordination numbers. Between like materials the Tauc gap did no better than predicting no change. There were too few cases to judge dielectric constant κ. No formation energy or thermal conductivity was compared.", "properties": {"density": {"bar": "met", "least_change_taken_as_resolved": "10%"}, "Young's modulus": {"bar": "missed, with an error in a change of 20%, against a bar of 13% and 44% for predicting no change", "least_change_taken_as_resolved": "22%"}, "refractive index": {"bar": "missed, with an error in a change of 11%, against a bar of 3.5% and 22% for predicting no change", "least_change_taken_as_resolved": "13%"}, "mean bond length": {"bar": "missed, with an error in a change of 2.7% among films, against a bar of 2% and 22% for predicting no change", "least_change_taken_as_resolved": "4%"}, "mean coordination number": {"bar": "missed, with an error in a change of 13% (15% among films), against a bar of 10% and 69% for predicting no change", "least_change_taken_as_resolved": "17%"}}, "failed": {"Tauc gap, between like materials": "an error in a change of 29%, against a bar of 9% and 24% for predicting no change"}}, "atoms_in_the_cell": {"As": 22, "Ge": 8, "Se": 44, "Si": 26}, "density_g_per_cm3": 3.609, "youngs_modulus_gpa": 15.76, "mean_coordination": 2.88, "mean_bond_length_angstrom": 2.356, "formation_energy_ev_per_atom": -0.215, "static_dielectric_constant": 7.921, "refractive_index": 2.535, "tauc_gap_ev": 1.717, "bulk_modulus_gpa": 12.15, "shear_modulus_gpa": 6.138, "electronic_dielectric_constant": 6.21, "hse06_gap_between_levels_at_gamma_ev": 0.916, "failures": [], "structure_from_the_learned_potential": {"cubic_cell_side_angstrom": 14.24, "positions_angstrom": {"As": [[1.639, 6.333, 9.52], [9.209, 8.585, 4.082], [5.122, 13.035, 0.289], [13.892, 3.57, 8.641], [6.498, 11.854, 2.004], [1.397, 2.943, 10.33], [0.857, 13.977, 8.472], [1.824, 7.056, 11.883], [0.159, 1.281, 6.672], [1.121, 11.321, 7.213], [0.504, 0.649, 10.68], [0.2, 13.809, 4.872], [5.44, 12.441, 4.119], [3.249, 11.325, 3.972], [10.925, 4.018, 7.186], [12.377, 10.393, 4.833], [11.658, 2.458, 8.977], [1.142, 8.999, 6.272], [12.931, 7.937, 2.567], [2.012, 11.678, 12.544], [0.749, 12.717, 0.202], [5.832, 7.731, 3.187]], "Ge": [[0.85, 9.353, 11.843], [13.849, 6.212, 12.643], [13.982, 10.715, 1.159], [12.684, 7.405, 0.236], [3.382, 9.359, 5.45], [12.118, 11.414, 2.609], [13.218, 9.514, 13.404], [2.934, 14.151, 1.106]], "Se": [[4.879, 6.599, 13.43], [6.042, 11.258, 7.598], [8.823, 3.686, 4.086], [0.031, 9.753, 9.688], [8.774, 12.296, 12.997], [8.653, 0.957, 10.714], [10.404, 7.18, 13.987], [7.451, 1.847, 6.769], [8.87, 12.088, 5.329], [11.924, 13.783, 2.169], [3.852, 14.194, 6.35], [10.119, 9.351, 7.717], [5.306, 4.527, 4.974], [7.807, 5.001, 0.546], [11.881, 12.878, 7.823], [3.677, 9.454, 0.765], [2.296, 2.624, 4.44], [10.049, 4.073, 11.951], [13.006, 6.861, 7.255], [3.621, 7.479, 4.038], [6.278, 3.627, 11.628], [8.333, 1.526, 14.158], [3.213, 2.717, 8.725], [0.812, 8.952, 2.324], [10.284, 10.422, 1.46], [3.615, 3.736, 1.394], [0.067, 1.839, 1.625], [6.427, 7.589, 6.959], [11.146, 3.776, 1.427], [11.52, 10.34, 12.003], [5.883, 1.531, 3.236], [9.599, 5.642, 8.381], [5.448, 10.245, 11.843], [7.691, 7.179, 11.468], [12.217, 6.581, 10.915], [3.764, 9.084, 9.246], [10.471, 6.778, 4.939], [11.013, 1.135, 5.251], [11.752, 0.578, 12.712], [7.512, 8.973, 0.353], [4.15, 13.462, 10.009], [14.002, 3.857, 12.99], [0.324, 5.217, 2.315], [3.07, 1.111, 13.166]], "Si": [[6.816, 11.039, 5.458], [13.562, 5.852, 9.251], [9.458, 2.62, 5.99], [2.211, 12.703, 5.599], [5.773, 9.624, 1.714], [12.149, 0.848, 7.23], [13.381, 3.813, 0.927], [10.117, 10.198, 5.562], [4.929, 9.3, 7.308], [10.779, 11.529, 13.767], [6.846, 2.869, 4.808], [9.983, 4.959, 14.057], [2.508, 13.888, 11.539], [4.296, 3.128, 3.485], [6.257, 8.334, 12.827], [10.738, 7.216, 7.174], [7.017, 8.694, 5.033], [6.775, 5.524, 12.781], [12.371, 13.242, 0.004], [3.057, 0.472, 8.412], [1.597, 3.332, 2.413], [13.349, 12.124, 6.188], [4.161, 11.136, 13.553], [8.261, 2.661, 12.184], [1.637, 8.507, 8.564], [9.459, 0.177, 12.711]]}}, "structure_relaxed_by_dft": {"cubic_cell_side_angstrom": 14.359, "positions_angstrom": {"As": [[1.655, 6.361, 9.543], [9.302, 8.658, 4.098], [5.015, 13.156, 0.361], [14.039, 3.601, 8.645], [6.465, 11.992, 2.031], [1.389, 2.961, 10.392], [0.774, 13.996, 8.597], [1.85, 7.065, 11.91], [0.233, 1.213, 6.736], [1.09, 11.407, 7.266], [0.449, 0.684, 10.769], [0.221, 13.934, 4.881], [5.457, 12.549, 4.183], [3.257, 11.435, 4.002], [11.042, 4.069, 7.192], [12.492, 10.435, 4.9], [11.797, 2.495, 8.972], [1.14, 9.07, 6.319], [13.02, 8.0, 2.584], [1.921, 11.795, 12.648], [0.693, 12.759, 0.238], [5.889, 7.834, 3.167]], "Ge": [[0.814, 9.334, 11.9], [13.985, 6.216, 12.726], [14.132, 10.687, 1.253], [12.853, 7.409, 0.24], [3.39, 9.452, 5.465], [12.23, 11.35, 2.632], [13.406, 9.534, 13.569], [2.783, 14.265, 1.149]], "Se": [[4.913, 6.657, 13.696], [6.111, 11.302, 7.622], [8.904, 3.701, 4.061], [0.044, 9.785, 9.748], [9.004, 12.488, 13.041], [8.832, 1.065, 10.896], [10.561, 7.327, 14.003], [7.571, 1.857, 6.745], [8.941, 12.14, 5.367], [12.193, 13.784, 2.284], [3.847, 14.218, 6.458], [10.199, 9.397, 7.746], [5.375, 4.531, 4.962], [7.946, 5.146, 0.604], [11.929, 13.024, 7.75], [3.66, 9.562, 0.821], [2.319, 2.641, 4.439], [10.124, 4.204, 12.078], [13.122, 6.925, 7.303], [3.683, 7.568, 4.048], [6.368, 3.685, 11.877], [8.502, 1.595, 14.348], [3.166, 2.634, 8.781], [0.848, 8.918, 2.388], [10.263, 10.648, 1.488], [3.663, 3.706, 1.394], [0.055, 1.869, 1.615], [6.47, 7.656, 6.922], [11.287, 3.969, 1.43], [11.708, 10.442, 12.201], [5.933, 1.517, 3.255], [9.713, 5.688, 8.42], [5.286, 10.286, 11.983], [7.63, 7.291, 11.617], [12.35, 6.585, 10.991], [3.793, 9.147, 9.247], [10.553, 6.829, 4.961], [11.189, 1.249, 5.231], [11.952, 0.681, 12.993], [7.523, 9.161, 0.333], [4.096, 13.547, 10.144], [14.176, 3.869, 13.107], [0.368, 5.254, 2.313], [2.984, 1.081, 13.313]], "Si": [[6.862, 11.114, 5.47], [13.68, 5.886, 9.297], [9.573, 2.67, 5.979], [2.197, 12.776, 5.658], [5.78, 9.751, 1.724], [12.301, 0.878, 7.21], [13.523, 3.874, 0.927], [10.214, 10.251, 5.59], [4.957, 9.363, 7.303], [10.945, 11.678, 13.931], [6.927, 2.878, 4.791], [10.103, 5.126, 14.169], [2.441, 13.995, 11.667], [4.335, 3.119, 3.494], [6.205, 8.436, 13.002], [10.838, 7.266, 7.197], [7.083, 8.774, 5.017], [6.824, 5.622, 12.993], [12.539, 13.375, 0.081], [2.985, 0.37, 8.507], [1.617, 3.347, 2.4], [13.454, 12.239, 6.17], [4.066, 11.262, 13.712], [8.386, 2.746, 12.382], [1.661, 8.549, 8.601], [9.66, 0.273, 12.885]]}}, "run_times": ["melt and quench on a learned NEP in LAMMPS, and an anneal on PET-MAD-S 1.6, 6 runs (100 atoms): 1,468 to 1,532 s each on 4 vCPUs (AMD EPYC).", "r²SCAN+rVV10 relaxation in VASP, 6 runs (100 atoms): 403 to 1,152 s each on 16 vCPUs (AMD EPYC, Intel Xeon).", "r²SCAN response to a field in VASP, 4 runs (100 atoms): 1,192 to 3,865 s each on 16 vCPUs (AMD EPYC, Intel Xeon).", "r²SCAN+rVV10 force constants in VASP, 4 runs (100 atoms): 339 to 771 s each on 16 vCPUs (AMD EPYC, Intel Xeon).", "r²SCAN+rVV10 elastic constants in VASP, 6 runs (100 atoms): 586 to 2,527 s each on 16 vCPUs (AMD EPYC, Intel Xeon).", "HSE06 levels in VASP, 4 runs (100 atoms): 161 to 243 s each on 16 vCPUs (AMD EPYC).", "r²SCAN optical spectrum in VASP, 4 runs (100 atoms): 735 to 947 s each on 16 vCPUs (AMD EPYC)."]}